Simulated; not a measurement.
{"series": "Fluorite oxides with 2 Ti on cation sites, in a cell of 32 formula units, as a (001) film at +2% strain", "what_changes": "the host", "about": "These values are gathered from the members' own records, and the series may have further members that aren't given here. A pair of members is compared in the methods that have both. The methods disagree on it if two put it in opposite orders, each by more than any stated margin, and it's otherwise too close to tell if one is within that margin. Signs are counted likewise. A percentage is null where the mean size is within the margin. Agreement between methods doesn't show that they're right.", "quantities": [{"quantity": "the monoclinic (P2₁/c) phase's energy over that of the polar phase in the film's named orientation, in meV per formula unit", "methods_and_checks": ["DFT, from structures that the learned potential PET-MAD proposed. Each semilocal functional has its own relaxations, and any other method is a single point on those of r²SCAN+rVV10. A film is a bulk cell, strained from its own composition's stress-free polar phase. This phase takes its lowest orientation on that plane in r²SCAN+rVV10, while the polar one that it's set against isn't turned. The other methods mostly keep that orientation, which needn't be their lowest. The nearest checks against measurements follow, for r²SCAN+rVV10. The tetragonal phase's energy over the monoclinic's at 0 K, against the heats of that change in hot HfO2 and ZrO2: 28% too high on 2 values (mark 30%); the change is 98% off. This missed our marks. Whether the dopants with which one lab found a high remanent polarisation (Y, La, Sr, Ba, Nd, Sm and Er) favour polar over monoclinic HfO2, at 6.25%, more than those with a low one (Al, Ga, In, Mg, Co and Ni): 42 of 42 pairs go the right way. This met our marks. The order within either group wasn't tested. Which way HfO2's phases move with more Y, Sr, Ba, Mg or Ce, against experiment: 5 of 6 go the right way. This met our marks. The wrong one is Mg's."], "members": [{"member": "Hf0.5Zr0.5O2", "r²SCAN+rVV10": -68.9, "r²SCAN": -84.1, "PBEsol": -86.5, "LDA": -77.8, "HSE06": -92.0}, {"member": "HfO2", "r²SCAN+rVV10": -76.6, "r²SCAN": -92.4, "PBEsol": -92.4, "LDA": -84.7, "HSE06": -91.3}, {"member": "ZrO2", "r²SCAN+rVV10": -62.1, "r²SCAN": -77.0, "PBEsol": -80.7, "LDA": -71.8, "HSE06": -91.8}], "agreement": {"margin": 2.0, "all methods": {"on_each_member's_sign": {"agree": 3, "disagree": 0}, "on_each_pair's_order": {"agree": 0, "disagree": 0, "too_close_to_tell": 3}}, "r²SCAN against r²SCAN+rVV10": {"on_each_member's_sign": {"agree": 3, "disagree": 0}, "on_each_pair's_order": {"agree": 3, "disagree": 0}, "mean_difference": -15.3, "mean_absolute_difference_as_percent_of_the_mean_size": 22.1, "mean_absolute_difference_in_changes_between_members_as_percent_of_their_mean_size": 6.2}, "PBEsol against r²SCAN+rVV10": {"on_each_member's_sign": {"agree": 3, "disagree": 0}, "on_each_pair's_order": {"agree": 3, "disagree": 0}, "mean_difference": -17.3, "mean_absolute_difference_as_percent_of_the_mean_size": 25.0, "mean_absolute_difference_in_changes_between_members_as_percent_of_their_mean_size": 19.3}, "LDA against r²SCAN+rVV10": {"on_each_member's_sign": {"agree": 3, "disagree": 0}, "on_each_pair's_order": {"agree": 3, "disagree": 0}, "mean_difference": -8.9, "mean_absolute_difference_as_percent_of_the_mean_size": 12.9, "mean_absolute_difference_in_changes_between_members_as_percent_of_their_mean_size": 11.0}, "HSE06 against r²SCAN+rVV10": {"on_each_member's_sign": {"agree": 3, "disagree": 0}, "on_each_pair's_order": {"agree": 0, "disagree": 0, "too_close_to_tell": 3}, "mean_difference": -22.5, "mean_absolute_difference_as_percent_of_the_mean_size": 32.5, "mean_absolute_difference_in_changes_between_members_as_percent_of_their_mean_size": 103.4}}}, {"quantity": "the best-oriented polar phase's energy over that of the polar phase in the film's named orientation, in meV per formula unit", "methods_and_checks": ["DFT, from structures that the learned potential PET-MAD proposed. Each semilocal functional has its own relaxations, and any other method is a single point on those of r²SCAN+rVV10. A film is a bulk cell, strained from its own composition's stress-free polar phase. This phase takes its lowest orientation on that plane in r²SCAN+rVV10, while the polar one that it's set against isn't turned. The other methods mostly keep that orientation, which needn't be their lowest. The nearest checks against measurements follow, for r²SCAN+rVV10. The tetragonal phase's energy over the monoclinic's at 0 K, against the heats of that change in hot HfO2 and ZrO2: 28% too high on 2 values (mark 30%); the change is 98% off. This missed our marks. Whether the dopants with which one lab found a high remanent polarisation (Y, La, Sr, Ba, Nd, Sm and Er) favour polar over monoclinic HfO2, at 6.25%, more than those with a low one (Al, Ga, In, Mg, Co and Ni): 42 of 42 pairs go the right way. This met our marks. The order within either group wasn't tested. Which way HfO2's phases move with more Y, Sr, Ba, Mg or Ce, against experiment: 5 of 6 go the right way. This met our marks. The wrong one is Mg's."], "members": [{"member": "Hf0.5Zr0.5O2", "r²SCAN+rVV10": -12.3, "r²SCAN": -12.6, "PBEsol": -11.2, "LDA": -11.1, "HSE06": -11.6}, {"member": "HfO2", "r²SCAN+rVV10": -13.0, "r²SCAN": -13.0, "PBEsol": -11.7, "LDA": -11.9, "HSE06": -9.8}, {"member": "ZrO2", "r²SCAN+rVV10": -11.0, "r²SCAN": -11.2, "PBEsol": -10.0, "LDA": -9.9, "HSE06": -11.9}], "agreement": {"margin": 2.0, "all methods": {"on_each_member's_sign": {"agree": 3, "disagree": 0}, "on_each_pair's_order": {"agree": 0, "disagree": 0, "too_close_to_tell": 3}}, "r²SCAN against r²SCAN+rVV10": {"on_each_member's_sign": {"agree": 3, "disagree": 0}, "on_each_pair's_order": {"agree": 0, "disagree": 0, "too_close_to_tell": 3}, "mean_difference": -0.167, "mean_absolute_difference_as_percent_of_the_mean_size": 1.4, "mean_absolute_difference_in_changes_between_members_as_percent_of_their_mean_size": null}, "PBEsol against r²SCAN+rVV10": {"on_each_member's_sign": {"agree": 3, "disagree": 0}, "on_each_pair's_order": {"agree": 0, "disagree": 0, "too_close_to_tell": 3}, "mean_difference": 1.13, "mean_absolute_difference_as_percent_of_the_mean_size": 9.4, "mean_absolute_difference_in_changes_between_members_as_percent_of_their_mean_size": null}, "LDA against r²SCAN+rVV10": {"on_each_member's_sign": {"agree": 3, "disagree": 0}, "on_each_pair's_order": {"agree": 0, "disagree": 0, "too_close_to_tell": 3}, "mean_difference": 1.13, "mean_absolute_difference_as_percent_of_the_mean_size": 9.4, "mean_absolute_difference_in_changes_between_members_as_percent_of_their_mean_size": null}, "HSE06 against r²SCAN+rVV10": {"on_each_member's_sign": {"agree": 3, "disagree": 0}, "on_each_pair's_order": {"agree": 0, "disagree": 0, "too_close_to_tell": 3}, "mean_difference": 1.0, "mean_absolute_difference_as_percent_of_the_mean_size": 13.2, "mean_absolute_difference_in_changes_between_members_as_percent_of_their_mean_size": null}}}, {"quantity": "the polar phase's gap, in eV", "methods_and_checks": ["DFT, from structures that the learned potential PET-MAD proposed. Each semilocal functional has its own relaxations, and any other method is a single point on those of r²SCAN+rVV10. A film is a bulk cell, strained from its own composition's stress-free polar phase. The gap counts a defect's level. The nearest checks against measurements follow. The HSE06 gap, against a film of Hf0.5Zr0.5O2: 6% too high on 1 value (mark 10%). This met our marks."], "members": [{"member": "Hf0.5Zr0.5O2", "r²SCAN+rVV10": 3.46, "r²SCAN": 3.51, "PBEsol": 3.06, "LDA": 3.03, "HSE06": 4.73}, {"member": "HfO2", "r²SCAN+rVV10": 3.42, "r²SCAN": 3.47, "PBEsol": 3.03, "LDA": 3.01, "HSE06": 4.71}, {"member": "ZrO2", "r²SCAN+rVV10": 3.5, "r²SCAN": 3.55, "PBEsol": 3.09, "LDA": 3.06, "HSE06": 4.76}], "agreement": {"margin": 0.03, "all methods": {"on_each_member's_sign": {"agree": 3, "disagree": 0}, "on_each_pair's_order": {"agree": 1, "disagree": 0, "too_close_to_tell": 2}}, "r²SCAN against r²SCAN+rVV10": {"on_each_member's_sign": {"agree": 3, "disagree": 0}, "on_each_pair's_order": {"agree": 3, "disagree": 0}, "mean_difference": 0.05, "mean_absolute_difference_as_percent_of_the_mean_size": 1.4, "mean_absolute_difference_in_changes_between_members_as_percent_of_their_mean_size": 0.0}, "PBEsol against r²SCAN+rVV10": {"on_each_member's_sign": {"agree": 3, "disagree": 0}, "on_each_pair's_order": {"agree": 1, "disagree": 0, "too_close_to_tell": 2}, "mean_difference": -0.4, "mean_absolute_difference_as_percent_of_the_mean_size": 11.6, "mean_absolute_difference_in_changes_between_members_as_percent_of_their_mean_size": 25.0}, "LDA against r²SCAN+rVV10": {"on_each_member's_sign": {"agree": 3, "disagree": 0}, "on_each_pair's_order": {"agree": 1, "disagree": 0, "too_close_to_tell": 2}, "mean_difference": -0.427, "mean_absolute_difference_as_percent_of_the_mean_size": 12.3, "mean_absolute_difference_in_changes_between_members_as_percent_of_their_mean_size": 37.5}, "HSE06 against r²SCAN+rVV10": {"on_each_member's_sign": {"agree": 3, "disagree": 0}, "on_each_pair's_order": {"agree": 1, "disagree": 0, "too_close_to_tell": 2}, "mean_difference": 1.27, "mean_absolute_difference_as_percent_of_the_mean_size": 36.8, "mean_absolute_difference_in_changes_between_members_as_percent_of_their_mean_size": 37.5}}}, {"quantity": "the barrier to uniform reversal across the cation planes, in meV per formula unit", "methods_and_checks": ["DFT, from structures that the learned potential PET-MAD proposed. Each semilocal functional has its own relaxations, and any other method is a single point on those of r²SCAN+rVV10. A film is a bulk cell, strained from its own composition's stress-free polar phase. A barrier is its top over the starting state, so it leaves out the larger climb from any lower structure on the way. Barriers have no measured values. The nearest checks against measurements follow, for r²SCAN+rVV10. The steepest slope of a uniform reversal's energy against its polarisation, on the route where it's least, against the coercive fields along c of (111) HfO2 films with Ce, Y or Zr: 7.7 times as large on 5 values (mark 50%). This missed our marks. Films switch by nuclei and moving walls."], "members": [{"member": "Hf0.5Zr0.5O2", "r²SCAN+rVV10": 153.0, "r²SCAN": 176.7, "PBEsol": 153.2, "LDA": 137.1, "HSE06": 195.7}, {"member": "HfO2", "r²SCAN+rVV10": 166.6, "r²SCAN": 190.1, "PBEsol": 166.4, "LDA": 151.1, "HSE06": 205.8}, {"member": "ZrO2", "r²SCAN+rVV10": 140.1, "r²SCAN": 164.3, "PBEsol": 140.6, "LDA": 123.0, "HSE06": 187.7}], "agreement": {"margin": 2.0, "all methods": {"on_each_member's_sign": {"agree": 3, "disagree": 0}, "on_each_pair's_order": {"agree": 3, "disagree": 0}}, "r²SCAN against r²SCAN+rVV10": {"on_each_member's_sign": {"agree": 3, "disagree": 0}, "on_each_pair's_order": {"agree": 3, "disagree": 0}, "mean_difference": 23.8, "mean_absolute_difference_as_percent_of_the_mean_size": 15.5, "mean_absolute_difference_in_changes_between_members_as_percent_of_their_mean_size": 2.6}, "PBEsol against r²SCAN+rVV10": {"on_each_member's_sign": {"agree": 3, "disagree": 0}, "on_each_pair's_order": {"agree": 3, "disagree": 0}, "mean_difference": 0.167, "mean_absolute_difference_as_percent_of_the_mean_size": 0.2, "mean_absolute_difference_in_changes_between_members_as_percent_of_their_mean_size": 2.6}, "LDA against r²SCAN+rVV10": {"on_each_member's_sign": {"agree": 3, "disagree": 0}, "on_each_pair's_order": {"agree": 3, "disagree": 0}, "mean_difference": -16.2, "mean_absolute_difference_as_percent_of_the_mean_size": 10.6, "mean_absolute_difference_in_changes_between_members_as_percent_of_their_mean_size": 6.0}, "HSE06 against r²SCAN+rVV10": {"on_each_member's_sign": {"agree": 3, "disagree": 0}, "on_each_pair's_order": {"agree": 3, "disagree": 0}, "mean_difference": 43.2, "mean_absolute_difference_as_percent_of_the_mean_size": 28.2, "mean_absolute_difference_in_changes_between_members_as_percent_of_their_mean_size": 31.7}}}, {"quantity": "the barrier on the lowest free path found, in meV per formula unit", "methods_and_checks": ["DFT, from structures that the learned potential PET-MAD proposed. Each semilocal functional has its own relaxations, and any other method is a single point on those of r²SCAN+rVV10. A film is a bulk cell, strained from its own composition's stress-free polar phase. A barrier is its top over the starting state, so it leaves out the larger climb from any lower structure on the way. On a free path the rows of atoms needn't reverse in step, so its barrier depends on the cell's size. The main method is r²SCAN+rVV10. The other methods have only the saddle that is highest in the main one. Barriers have no measured values. The nearest checks against measurements follow, for r²SCAN+rVV10. The steepest slope of a uniform reversal's energy against its polarisation, on the route where it's least, against the coercive fields along c of (111) HfO2 films with Ce, Y or Zr: 7.7 times as large on 5 values (mark 50%). This missed our marks. Films switch by nuclei and moving walls."], "members": [{"member": "Hf0.5Zr0.5O2", "note": "Its rows are in step at its top. Its own record lists a doubt. In PET-MAD the free path passes through a structure 72 meV per formula unit below both polar states. The barrier that is given counts from the start, and the climb out of that structure is larger. The structure found as the free path's top lies no higher than an end of its path in HSE06 (-1.6 meV per formula unit), so it's no top there, and isn't given as a barrier.", "r²SCAN+rVV10": 6.0, "r²SCAN": 1.3, "PBEsol": 4.5, "LDA": 10.8}, {"member": "HfO2", "note": "Its rows are in step at its top. Its own record lists a doubt. In PET-MAD the free path passes through a structure 82 meV per formula unit below both polar states. The barrier that is given counts from the start, and the climb out of that structure is larger. On the free path HSE06 has only a point at the r²SCAN+rVV10 top, and is much lower there. Its own top may lie elsewhere on that path and be higher.", "r²SCAN+rVV10": 7.6, "r²SCAN": 3.3, "PBEsol": 5.5, "LDA": 10.8, "HSE06": 3.0}, {"member": "ZrO2", "note": "Its rows are in step at its top. Its own record lists a doubt. In PET-MAD the free path passes through a structure 65 meV per formula unit below both polar states. The barrier that is given counts from the start, and the climb out of that structure is larger. The structure found as the free path's top lies no higher than an end of its path in HSE06 (-2.8 meV per formula unit), so it's no top there, and isn't given as a barrier.", "r²SCAN+rVV10": 4.6, "r²SCAN": 1.0, "PBEsol": 3.8, "LDA": 8.6}], "agreement": {"margin": 2.0, "all methods": {"on_each_member's_sign": {"agree": 1, "disagree": 0, "too_close_to_tell": 2}, "on_each_pair's_order": {"agree": 0, "disagree": 0, "too_close_to_tell": 3}}, "r²SCAN against r²SCAN+rVV10": {"on_each_member's_sign": {"agree": 1, "disagree": 0, "too_close_to_tell": 2}, "on_each_pair's_order": {"agree": 1, "disagree": 0, "too_close_to_tell": 2}, "mean_difference": -4.2, "mean_absolute_difference_as_percent_of_the_mean_size": 69.2, "mean_absolute_difference_in_changes_between_members_as_percent_of_their_mean_size": null}, "PBEsol against r²SCAN+rVV10": {"on_each_member's_sign": {"agree": 3, "disagree": 0}, "on_each_pair's_order": {"agree": 0, "disagree": 0, "too_close_to_tell": 3}, "mean_difference": -1.47, "mean_absolute_difference_as_percent_of_the_mean_size": 24.2, "mean_absolute_difference_in_changes_between_members_as_percent_of_their_mean_size": null}, "LDA against r²SCAN+rVV10": {"on_each_member's_sign": {"agree": 3, "disagree": 0}, "on_each_pair's_order": {"agree": 1, "disagree": 0, "too_close_to_tell": 2}, "mean_difference": 4.0, "mean_absolute_difference_as_percent_of_the_mean_size": 65.9, "mean_absolute_difference_in_changes_between_members_as_percent_of_their_mean_size": null}}}, {"quantity": "the polarisation that reverses by the tetragonal structure, in μC/cm²", "methods_and_checks": ["DFT, from structures that the learned potential PET-MAD proposed. Each semilocal functional has its own relaxations, and any other method is a single point on those of r²SCAN+rVV10. A film is a bulk cell, strained from its own composition's stress-free polar phase. The nearest checks against measurements follow, for r²SCAN+rVV10. The polarisation by the tetragonal route, against spontaneous ones inferred from Y-doped HfO2 films: 12% off on 3 values (mark 20%). This met our marks. That polarisation, against √3 times the remanent one of (111) HfO2 films with Ce, Y or Zr: 2.1 times as large on 5 values (mark 20%); the changes are 46% off; 2 of 2 go the right way. This missed our marks. A remanent value counts only the part of a film that is polar and switches."], "members": [{"member": "Hf0.5Zr0.5O2", "r²SCAN+rVV10": 43.0, "r²SCAN": 39.2, "PBEsol": 44.1, "LDA": 48.9}, {"member": "HfO2", "r²SCAN+rVV10": 43.7, "r²SCAN": 40.1, "PBEsol": 44.6, "LDA": 49.5}, {"member": "ZrO2", "r²SCAN+rVV10": 41.7, "r²SCAN": 37.8, "PBEsol": 43.2, "LDA": 47.9}], "agreement": {"margin": 0.3, "all methods": {"on_each_member's_sign": {"agree": 3, "disagree": 0}, "on_each_pair's_order": {"agree": 3, "disagree": 0}}, "r²SCAN against r²SCAN+rVV10": {"on_each_member's_sign": {"agree": 3, "disagree": 0}, "on_each_pair's_order": {"agree": 3, "disagree": 0}, "mean_difference": -3.77, "mean_absolute_difference_as_percent_of_the_mean_size": 8.8, "mean_absolute_difference_in_changes_between_members_as_percent_of_their_mean_size": 15.0}, "PBEsol against r²SCAN+rVV10": {"on_each_member's_sign": {"agree": 3, "disagree": 0}, "on_each_pair's_order": {"agree": 3, "disagree": 0}, "mean_difference": 1.17, "mean_absolute_difference_as_percent_of_the_mean_size": 2.7, "mean_absolute_difference_in_changes_between_members_as_percent_of_their_mean_size": 30.0}, "LDA against r²SCAN+rVV10": {"on_each_member's_sign": {"agree": 3, "disagree": 0}, "on_each_pair's_order": {"agree": 3, "disagree": 0}, "mean_difference": 5.97, "mean_absolute_difference_as_percent_of_the_mean_size": 13.9, "mean_absolute_difference_in_changes_between_members_as_percent_of_their_mean_size": 20.0}}}, {"quantity": "the polarisation that reverses across the cation planes, in μC/cm²", "methods_and_checks": ["DFT, from structures that the learned potential PET-MAD proposed. Each semilocal functional has its own relaxations, and any other method is a single point on those of r²SCAN+rVV10. A film is a bulk cell, strained from its own composition's stress-free polar phase. The nearest checks against measurements follow, for r²SCAN+rVV10. The polarisation by the tetragonal route, against spontaneous ones inferred from Y-doped HfO2 films: 12% off on 3 values (mark 20%). This met our marks. That polarisation, against √3 times the remanent one of (111) HfO2 films with Ce, Y or Zr: 2.1 times as large on 5 values (mark 20%); the changes are 46% off; 2 of 2 go the right way. This missed our marks. A remanent value counts only the part of a film that is polar and switches."], "members": [{"member": "Hf0.5Zr0.5O2", "r²SCAN+rVV10": 74.6, "r²SCAN": 77.9, "PBEsol": 73.7, "LDA": 70.8}, {"member": "HfO2", "r²SCAN+rVV10": 74.5, "r²SCAN": 77.4, "PBEsol": 73.7, "LDA": 70.9}, {"member": "ZrO2", "r²SCAN+rVV10": 74.8, "r²SCAN": 78.0, "PBEsol": 73.9, "LDA": 71.1}], "agreement": {"margin": 0.3, "all methods": {"on_each_member's_sign": {"agree": 3, "disagree": 0}, "on_each_pair's_order": {"agree": 0, "disagree": 0, "too_close_to_tell": 3}}, "r²SCAN against r²SCAN+rVV10": {"on_each_member's_sign": {"agree": 3, "disagree": 0}, "on_each_pair's_order": {"agree": 0, "disagree": 0, "too_close_to_tell": 3}, "mean_difference": 3.13, "mean_absolute_difference_as_percent_of_the_mean_size": 4.2, "mean_absolute_difference_in_changes_between_members_as_percent_of_their_mean_size": null}, "PBEsol against r²SCAN+rVV10": {"on_each_member's_sign": {"agree": 3, "disagree": 0}, "on_each_pair's_order": {"agree": 0, "disagree": 0, "too_close_to_tell": 3}, "mean_difference": -0.867, "mean_absolute_difference_as_percent_of_the_mean_size": 1.2, "mean_absolute_difference_in_changes_between_members_as_percent_of_their_mean_size": null}, "LDA against r²SCAN+rVV10": {"on_each_member's_sign": {"agree": 3, "disagree": 0}, "on_each_pair's_order": {"agree": 0, "disagree": 0, "too_close_to_tell": 3}, "mean_difference": -3.7, "mean_absolute_difference_as_percent_of_the_mean_size": 5.0, "mean_absolute_difference_in_changes_between_members_as_percent_of_their_mean_size": null}}}]}